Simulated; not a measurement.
{"formula": "MnPd2Zn", "space_group": "I4/mmm", "property": "magnetic moments under pressure", "method": {"name": "r²SCAN, from cells of slightly less and more volume with the shape and atoms relaxed, at 0 K", "program": "dft", "known_error": "In our tests of r²SCAN on three strongly magnetic metals, the net moment's fall with pressure was within 12% of the measured one in two of them, but three times too small in YFe₂, and in 29 crystals whose d ln m/d ln V was 1 or more, another meta-GGA found no magnetic order in half, and typically differed by a factor of two in the rest."}, "notes": ["The remaining notes are on the crystal's structure and ground state.", "r²SCAN can give a metal moments that are too large, or that the real one lacks, and can choose the wrong order."], "structure": {"cell": {"a": 4.063, "c": 6.955}, "sites": [["Mn", "2a", 0, 0, 0], ["Pd", "4d", 0, 0.5, 0.25], ["Zn", "2b", 0, 0, 0.5]], "relaxed_in": "r²SCAN", "starting_structure": "a calculated one from the Open Quantum Materials Database"}, "values": {"log_moment_slope_with_log_volume": 0.33, "hydrostatic_bulk_modulus_GPa": 150}, "ground_state": {"method": "r²SCAN", "program": "dft", "energy_above_hull_meV_per_atom": 4, "magnetic_order": "antiferromagnetic"}, "notes_on_the_results": {"notes": ["With 2% less and more volume (steps of 0.02 in ln V), and the shape and atoms relaxed, in the same magnetic order, the pressure changes by +3.16 and −2.85 GPa, which is a bulk modulus of 150 GPa. Each 1% of volume changes a by 0.34% and c by 0.31%.", "The integral of the spin density's size, which is 1.15 μB per atom, changes by −0.66% when squeezed and by +0.64% when stretched, so d ln m/d ln V is 0.33."]}, "run_times": {"this_property": ["r²SCAN relaxation in a fixed cell, 5 runs (8 atoms, 720 k-points, spin-polarised, 1 step): 15 to 20 s each on 16 vCPUs (Intel Xeon), summing to 90 s."]}}